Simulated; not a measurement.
{"formula": "LaTbNBr3", "space_group": "C2/m", "property": "relaxed structure and formation energy", "method": {"name": "r²SCAN+rVV10", "program": "our DFT code", "known_error": "On layered crystals in our tests, it missed measured formation enthalpies by 0.08 eV per atom and volumes by 1.9% on average. Its competing phases and elements may have used any of our builds. Put on one zero, their energies agreed within 0.13 meV per atom in nine of ten, but about one magnetic run in fifty ended in another state."}, "notes": ["The hull is built from a list of measured and predicted phases of these elements, in the same method. Most of those were relaxed by a learned potential and then loosely by DFT, which in a few left the potential's cell as it was.", "A label such as Br1 counts that element's sites, in the structure's order.", "Our list of phases has no other structure of this formula, so none was compared.", "Tb is calculated as trivalent, with its 4f electrons held in the core, so their moment and levels are left out. Its PAW file is pslibrary's, regenerated with an added f projector that was set by agreement with VASP.", "Holding 4f in the core leaves false steps in formation energy from one lanthanide to the next. The energy above the hull mostly cancels these steps. A frozen 4f shell overstates the lanthanides' contraction. In our r²SCAN tests against measured cells, insulators' volumes were typically 2% too large with Pr or Nd and 1 to 2% too small with Dy to Tm, against 0.5% too large with Y, La or Lu.", "The gap in r²SCAN+rVV10 is usually too narrow, but the 4f levels that are left out, above all Pr's and Tb's, can really lie inside a wide gap, and make the real one narrower still."], "structure": {"cell": {"a": 16.838, "b": 4.01, "c": 11.191, "beta": 119.42}, "sites": [["La", "4i", 0.1331, 0, 0.2875], ["Tb", "4i", 0.4171, 0, 0.043], ["N", "4i", 0.43, 0, 0.8513], ["Br", "4i", 0.0589, 0, 0.7525], ["Br", "4i", 0.2232, 0, 0.1104], ["Br", "4i", 0.3432, 0, 0.4829]], "relaxed_in": "r²SCAN+rVV10", "before_relaxation": {"source": "a calculated one from the Open Quantum Materials Database", "space_group": "C2/m", "cell": {"a": 17.803, "b": 4.033, "c": 11.554, "beta": 121.72}, "sites": [["La", "4i", 0.1344, 0, 0.2849], ["Tb", "4i", 0.4225, 0, 0.0418], ["N", "4i", 0.4291, 0, 0.8519], ["Br", "4i", 0.05, 0, 0.7555], ["Br", "4i", 0.2162, 0, 0.1088], ["Br", "4i", 0.338, 0, 0.4877]]}}, "values": {"formation_energy_eV_per_atom": -2.177, "energy_above_hull_meV_per_atom": 32, "band_gap_eV": 2.1, "gap_is_direct": false, "least_direct_gap_eV": 2.75, "density_g_per_cm3": 5.57, "volume_Å3_per_atom": 27.42, "magnetic_order_without_4f_moments": "none", "dimensions_of_bonding": 2, "is_polar": false, "nearest_neighbours_Å": {"Tb–N": 2.24, "La–N": 2.44, "Tb–Br": 2.92, "La–Br": 3.03}, "neighbours": {"La": "2 N at 2.44 Å (111° apart) and 5 Br at 3.03 to 3.13 Å", "Tb": "2 N at 2.24 and 2.26 Å (83° apart), 5 Br (2 at 2.92, 2 at 2.93 and 1 at 3.69 Å) and 1 Tb at 3.37 Å", "N": "2 Tb at 2.24 and 2.26 Å and 2 La at 2.44 Å", "Br1": "2 Tb at 2.92 Å and 1 La at 3.04 Å", "Br2": "3 Tb (2 at 2.93 and 1 at 3.69 Å) and 1 La at 3.03 Å", "Br3": "3 La (1 at 3.12 and 2 at 3.13 Å)"}, "shortest_distances_of_other_pairs_Å": {"La–Tb": 3.87}, "lowest_mixture_of_other_formulas": [{"formula": "LaBr3", "space_group": "P6_3/m", "share_of_atoms": 0.667, "formation_energy_eV_per_atom": -2.301, "structure_is_from": "the Materials Project"}, {"formula": "TbN", "space_group": "Fm-3m", "share_of_atoms": 0.333, "formation_energy_eV_per_atom": -2.023, "structure_is_from": "the Materials Project"}], "energy_above_that_mixture_meV_per_atom": 32}, "notes_on_the_results": {"notes": ["DFT reaches this structure both by itself and after a learned potential has taken the relaxation's first steps. No distortion of lower symmetry was looked for, except any that an order of spins or orbitals brings, so the crystal may be unstable against one.", "Through its 2 N and 5 Br, La shares edges with 4 La and 4 Tb, and a corner with 1 Tb. Through its 2 N and 5 Br, Tb shares edges with 4 La and 5 Tb, and a corner with 1 La.", "The strongest bonds, judged by their lengths, form layers, and the shortest contact between those is Br–Br at 3.62 Å.", "The formation energy is relative to double hcp La, hcp Tb (taken without spin, though weak 5d moments would lower that metal by about 20 meV per atom in r²SCAN with 4f frozen), N₂ molecules and solid Br₂.", "No moments survive from a start with parallel spins.", "The band gap is indirect, from the zone-boundary point k = (0.5, 0.5, 0) to the zone-boundary point k = (1, 0, 0). The least direct gap lies at the zone-boundary point k = (1, 0, −0.5). Here k is in the reciprocal axes of the conventional cell."]}, "run_times": {"relaxation_and_ground_state": ["The learned potential PET-OMat, first guess at the structure, which DFT may not use (12 atoms): 14 s on 4 vCPUs (AMD EPYC).", "Our DFT code, r²SCAN+rVV10 single point, 2 runs (12 atoms, spin-polarised): 33 s (36 k-points) and 39 s (24 k-points) on 4 vCPUs (Intel Xeon).", "Our DFT code, r²SCAN+rVV10 relaxation, 4 runs (12 atoms): from 7 s (36 k-points, 2 steps) to 16 s (24 k-points, 8 steps) on 16 vCPUs (Intel Xeon), summing to 42 s.", "Our DFT code, r²SCAN+rVV10 single point with band energies, 2 runs (12 atoms, 36 k-points): 15 s (bands at 36 k-points) and 19 s (bands at 86 k-points) on 16 vCPUs (Intel Xeon).", "Together these used 26 vCPU-minutes."]}}